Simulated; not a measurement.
{"formula": "LiIrF6", "space_group": "R-3", "property": "band gap", "method": {"name": "HSE06, without phonons or spin–orbit coupling", "program": "dft", "known_error": "In our one test on a magnet of a 4d or 5d metal HSE06's gap was about 2 eV wider than the measured one, and in 44 magnetic insulators of 3d metals it missed by 0.7 eV on average."}, "notes": ["Whether the gap is direct is judged in the zone of the magnetic cell, which is 4 times as large as the crystal's primitive cell and folds its bands.", "HSE06 with spin–orbit coupling isn't set up here for magnets.", "Spin–orbit coupling, which is left out, may change this gap.", "The remaining notes are on the crystal's structure and ground state.", "The magnetic orders were compared without spin–orbit coupling, which is strong on Ir, and can change which is lowest.", "r²SCAN can choose the wrong magnetic order, or give one to a crystal that really has none."], "caution": "The crystal's structure or ground state is in some doubt; see the notes after the results.", "values": {"band_gap_eV": 1.89, "gap_type": "indirect", "least_direct_gap_eV": 1.93, "band_gap_with_spin_orbit_eV": null}, "structure": {"cell": {"a": 4.995, "c": 13.638}, "sites": [["Li", "3a", 0, 0, 0], ["Ir", "3b", 0, 0, 0.5], ["F", "18f", 0.0133, 0.3753, 0.2477]], "relaxed_in": "r²SCAN", "starting_structure": "a measured one from the Crystallography Open Database"}, "ground_state": {"method": "r²SCAN", "program": "dft", "energy_above_hull_meV_per_atom": 0, "band_gap_eV": 0.38, "band_gap_with_spin_orbit_eV": 0.45, "magnetic_order": "antiferromagnetic"}, "notes_on_the_results": {"notes": ["The remaining notes are on the crystal's structure and ground state.", "In its magnetic order, a distortion strains the crystal by up to 1.0% and shifts atoms by up to 0.03 Å, which is averaged out in the structure that is given.", "By the formula's charges, its Ir has four 5d electrons, and in an octahedron spin–orbit coupling usually leaves such an ion with no moment (J = 0). So the real crystal may well have no moments on Ir, and no order of them. In our tests K₂OsBr₆ and Ba₂YIrO₆ kept their moments even with the coupling, though both are really non-magnetic (Warzanowski et al., doi:10.1103/PhysRevB.108.125120, 2023; and Hammerath et al., arXiv:1707.06027, 2017)."]}, "run_times": {"this_property": ["HSE06 single point with band energies (32 atoms, 20 k-points, bands at 7 k-points, spin-polarised): 77 s on 16 vCPUs (AMD EPYC)."]}}